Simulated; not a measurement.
{"material": "ZrZn on AlGaN₂(0001)", "family": "contacts to nitride semiconductors", "design": {"semiconductor": "AlGaN2", "face": "(0001)", "contact": "ZrZn"}, "name": "ZrZn on AlGaN₂(0001)", "semiconductor": "AlGaN2", "semiconductor_face": "(0001)", "contact": "ZrZn", "contact_structure": "relaxed from COD 1540230", "contact_space_group": "Pm-3m", "spin": "none, so any magnetic order is left out", "terminating_element": null, "segregated_element": null, "method": "Periodic cells of alternating semiconductor and contact, each with two interfaces and its own orientation of the contact, which takes the strain. The learned potential PET-MAD chose each cell's endings and arrangement. Our DFT code then relaxed all but the semiconductor's middle in r²SCAN (PAW, 480 eV). A barrier joins r²SCAN's Fermi level to the bulk's HSE06 band edges through the electrostatic potential in that middle, with spin–orbit coupling in the valence edge. It is the named face's, and the interface energy is the mean of that face's and the opposite one's. The interface energy is against the bulk semiconductor and the strained contact, whose strain energy is the learned potential's, at the chemical potentials given, which are in the middle of any range that is left free, and against the pure element for any added atoms. That with no reservoir has each cell at the potentials that favour it least, of those that the two crystals allow with the difference between the two mixed elements held as given. A relaxation has settled once its forces are under 0.12 eV/Å and the next step promises under 0.03 eV, or once they are under 0.35 eV/Å and two steps have gained under 0.03 eV.", "check_against_measurements": {"summary": "This method failed its comparison with measurements on such contacts. Against published electron barriers of 13 contacts on GaN and AlN, it was 1.16 eV off (root mean square), though studies of n-type and p-type layers differ by more than that among themselves. Within one study, the difference between two contacts was 1.00 eV off, which is worse than the 0.42 eV of predicting none. AlGaN₂, BN, most compounds and interface energies are unchecked. That comparison came before the search was made to favour stoichiometric faces, and a rerun of most of its cases was still worse than predicting none. The calculated gaps of GaN and AlN are 3.15 and 5.61 eV, against a measured 3.43 (Liu et al., MRS Proceedings) and 6.02 (Physical Review B 82, 075208, 2010). So these values are this method's, and aren't known to be a real contact's.", "properties": {}}, "notes": ["across this face the ordered alloy is a stack of pure planes, and each face is tried with only three of its four endings, so which parent compound's layer the contact meets, and a surplus of up to a plane, needn't be a preference", "on this polar face the barrier is rough, as the potential's slope in the semiconductor's middle is followed in a straight line to the face", "every interface is clean and at 0 K; the search lets the outer 3 to 4 Å of each crystal mix, which for a reactive metal can take up most or all of the contact, as that may be only 11 Å thick", "the search is short and can miss the lowest arrangement, and the barriers have no image lowering or band bending", "the k-mesh is shifted to leave out the zone's centre, so states at a band's very edge aren't sampled; a negative barrier means that the Fermi level lies in the band, and its size is rough", "VASP supplied the band edges' small steps from the k-mesh to the true extrema, and the spin–orbit shift", "the two mixed elements' chemical potentials differ as the energies of formation of AlN and GaN do, or as nearly as the contact allows", "in choosing the cells, any more or less N than a stoichiometric face has was priced at whichever end of the semiconductor's range of chemical potentials favours it least", "AlGaN₂ is an ordered crystal, which stands for the alloy with equal parts", "the search could add or remove outer atoms, so the element that meets the contact needn't be the one that usually ends this face"], "caution": "Some of these results are doubtful; see the notes after them.", "electron_barrier_eV": 1.26, "hole_barrier_eV": 2.93, "hse06_band_gap_eV": 4.18, "interface_energy_J_per_m2": 0.06, "interface_energy_with_no_reservoir_J_per_m2": 0.73, "values_are": "means over the cells", "cells_without_a_result": 0, "barrier_standard_error_eV": 0.45, "barrier_standard_error_is": "from these cells' scatter", "chemical_potentials_against_the_elements_eV": {"Al": -2.6, "Ga": -0.65, "N": -0.65, "Zr": -0.33, "Zn": -0.33}, "cells": [{"contact_face": "(111)", "contact_strains_percent": [2.2, 2.2], "area_angstrom2": 60.0, "formula": "Al28Ga35N69Zn22Zr21", "electron_barrier_eV": 1.7, "hole_barrier_eV": 2.48, "interface_energy_J_per_m2": -0.04, "rough_electron_barrier_at_the_opposite_face_eV": 1.23, "k_mesh": [4, 4, 1], "largest_force_eV_per_angstrom": 0.064, "relaxation_settled": true, "thickest_mixed_layer_angstrom": 2.7, "contact_atoms": 43, "contact_atoms_over_3.6_angstrom_from_the_semiconductors": 21, "structure_from_the_learned_potential": {"lattice_angstrom": [[-1.573, 8.172, 0.0], [-6.291, -5.448, 0.0], [1.795, 3.087, 37.708]], "species": ["Zr", "Zr", "Zr", "Zn", "Zn", "Zn", "Zr", "Zn", "Zn", "Zn", "Zr", "N", "N", "N", "N", "N", "N", "N", "Zr", "Ga", "Ga", "Ga", "Ga", "Ga", "Ga", "N", "N", "N", "N", "N", "N", "N", "Al", "Al", "Al", "Al", "Al", "Al", "Al", "N", "N", "N", "N", "N", "N", "N", "Ga", "Ga", "Ga", "Ga", "Ga", "Ga", "Ga", "N", "N", "N", "N", "N", "N", "N", "Al", "Al", "Al", "Al", "Al", "Al", "Al", "N", "N", "N", "N", "N", "N", "N", "Ga", "Ga", "Ga", "Ga", "Ga", "Ga", "Ga", "N", "N", "N", "N", "N", "N", "N", "Al", "Al", "Al", "Al", "Al", "Al", "Al", "N", "N", "N", "N", "N", "N", "N", "Ga", "Ga", "Ga", "Ga", "Ga", "Ga", "Ga", "Al", "Al", "N", "N", "N", "N", "N", "N", "N", "Al", "Al", "Al", "Al", "Al", "Ga", "N", "N", "N", "N", "Ga", "N", "Ga", "N", "Ga", "Ga", "Ga", "Ga", "N", "Zr", "N", "N", "N", "Ga", "N", "N", "Zr", "Zr", "Zr", "Zr", "Zn", "Zn", "N", "Zr", "Zn", "Zn", "Zn", "Zn", "Zn", "Zr", "Zr", "Zr", "Zn", "Zn", "Zn", "Zr", "Zr", "Zr", "Zn", "Zn", "Zn", "Zr", "Zr", "Zr", "Zn", "Zn", "Zn"], "cartesian_positions_angstrom": [[-3.036, -0.545, -14.969], [-1.645, 3.808, -14.876], [-6.337, 2.885, -14.698], [-4.16, 5.006, -13.856], [-5.692, 0.058, -13.83], [-1.019, 1.078, -13.724], [-4.169, 2.286, -12.726], [-4.852, -3.568, -12.563], [-2.952, -0.295, -12.4], [-1.424, 3.209, -12.315], [-1.749, 6.486, -12.12], [-4.745, -2.903, -10.677], [-6.517, 0.135, -10.705], [-4.651, 2.687, -10.632], [-3.094, 5.519, -10.57], [-1.614, 8.064, -10.563], [-3.098, 0.039, -10.456], [-1.534, 2.767, -10.414], [-4.854, -0.93, -10.102], [-4.662, 4.532, -9.998], [-6.315, -3.739, -9.907], [-6.254, 1.889, -9.869], [-3.096, 1.85, -9.813], [-1.632, 4.563, -9.764], [-1.594, -0.908, -9.73], [-4.705, 4.542, -7.989], [-4.744, -0.914, -7.957], [-6.286, -3.658, -7.934], [-6.274, 1.824, -7.925], [-3.143, 1.82, -7.886], [-1.574, 4.55, -7.852], [-1.582, -0.907, -7.833], [-4.714, -2.747, -7.348], [-4.709, 2.744, -7.323], [-1.555, 2.712, -7.305], [-3.169, 0.004, -7.299], [-7.853, 2.724, -7.294], [-6.293, 0.013, -7.294], [-3.165, 5.439, -7.287], [-4.716, -2.726, -5.462], [-6.289, 0.006, -5.428], [-3.157, 0.001, -5.43], [-4.72, 2.733, -5.445], [0.005, -0.002, -5.426], [-1.567, 2.721, -5.432], [-3.155, 5.444, -5.421], [-6.285, -3.631, -4.751], [-1.574, 4.539, -4.75], [-4.721, -0.914, -4.752], [-6.285, 1.82, -4.745], [-1.576, -0.906, -4.75], [-3.147, 1.82, -4.752], [-4.726, 4.541, -4.746], [-6.291, -3.632, -2.798], [-1.573, 4.54, -2.798], [-4.718, -0.908, -2.798], [-6.291, 1.816, -2.798], [-1.573, -0.908, -2.798], [-3.145, 1.816, -2.798], [-4.718, 4.54, -2.798], [-4.718, -2.724, -2.226], [-6.291, 0.0, -2.226], [-3.145, 0.0, -2.226], [-4.718, 2.724, -2.226], [0.0, 0.0, -2.226], [-1.573, 2.724, -2.226], [-3.145, 5.448, -2.226], [-4.718, -2.724, -0.334], [-6.291, 0.0, -0.334], [-3.145, 0.0, -0.334], [-4.718, 2.724, -0.334], [0.0, 0.0, -0.334], [-1.573, 2.724, -0.334], [-3.145, 5.448, -0.334], [-6.291, -3.632, 0.334], [-1.573, 4.54, 0.334], [-4.718, -0.908, 0.334], [-6.291, 1.816, 0.334], [-1.573, -0.908, 0.334], [-3.145, 1.816, 0.334], [-4.718, 4.54, 0.334], [-6.291, -3.632, 2.3], [-1.573, 4.54, 2.3], [-4.718, -0.908, 2.3], [-6.291, 1.816, 2.3], [-1.573, -0.908, 2.3], [-3.145, 1.816, 2.3], [-4.718, 4.54, 2.3], [-4.718, -2.724, 2.872], [-6.291, 0.0, 2.872], [-3.145, 0.0, 2.872], [-4.718, 2.724, 2.872], [0.0, 0.0, 2.872], [-1.573, 2.724, 2.872], [-3.145, 5.448, 2.872], [-4.722, -2.721, 4.782], [-6.292, 0.004, 4.778], [-3.152, 0.0, 4.778], [-4.723, 2.726, 4.769], [0.005, 0.005, 4.767], [-1.57, 2.722, 4.772], [-3.151, 5.443, 4.771], [-6.292, -3.634, 5.433], [-1.574, 4.538, 5.415], [-4.725, -0.907, 5.429], [-6.291, 1.823, 5.427], [-1.565, -0.907, 5.402], [-3.149, 1.825, 5.412], [-4.724, 4.536, 5.429], [-3.105, 0.012, 7.889], [-4.716, -2.735, 7.963], [-1.578, 4.535, 7.386], [-6.29, 1.826, 7.406], [-3.146, 1.829, 7.38], [-6.29, -3.638, 7.423], [-4.729, -0.901, 7.446], [-4.727, 4.526, 7.415], [-1.553, -0.91, 7.361], [-3.15, 5.454, 7.926], [-6.334, 0.025, 7.944], [-4.715, 2.705, 7.984], [-1.578, 2.724, 7.948], [-7.865, 2.713, 7.98], [-4.71, -0.769, 10.211], [-3.151, 5.45, 9.799], [-4.704, 2.666, 9.921], [-1.573, 2.715, 9.854], [-6.38, 0.052, 9.885], [-4.663, 4.505, 10.514], [-7.863, 2.71, 9.897], [-1.573, -0.96, 10.627], [-4.706, -2.71, 9.916], [-1.643, 4.513, 10.502], [-6.318, -3.663, 10.491], [-3.095, 1.762, 10.552], [-6.314, 1.857, 10.65], [-3.063, 0.016, 9.768], [-4.622, -2.066, 12.499], [-2.127, 4.353, 12.413], [-6.136, -3.493, 12.428], [-2.87, 1.39, 12.491], [-4.046, 4.332, 13.025], [-6.35, 1.894, 12.637], [-5.807, -0.722, 13.592], [-1.537, 2.656, 13.507], [-7.68, 0.5, 13.525], [-4.606, 1.104, 13.543], [-6.802, 3.578, 14.041], [-1.921, -0.387, 13.069], [-4.492, 6.038, 14.839], [-6.55, -3.236, 15.266], [-5.583, -1.363, 15.549], [-4.044, 3.151, 15.503], [-2.523, 7.532, 15.671], [-3.541, 0.552, 16.294], [-2.07, 4.91, 16.264], [-6.155, 4.261, 16.758], [-6.168, 1.444, 17.007], [-4.344, 6.207, 17.586], [-1.317, 2.093, 17.029], [-3.942, 3.262, 18.136], [-2.191, 7.862, 18.312], [-5.576, -1.337, 18.31], [-1.805, 5.025, 19.178], [-6.53, 4.24, 19.469], [-3.503, 0.579, 19.293], [-6.133, 1.486, 19.958], [-4.382, 5.972, 20.28], [-1.309, 2.373, 19.953], [-3.945, 3.211, 21.037], [-2.462, 7.858, 21.054], [-5.447, -1.185, 21.104], [-1.952, 5.169, 21.994], [-6.574, 4.147, 22.328], [-3.384, 0.653, 22.406]]}, "structure_relaxed_in_r2scan": {"lattice_angstrom": [[-1.573, 8.172, 0.0], [-6.291, -5.448, 0.0], [1.834, 2.99, 37.762]], "species": ["Zr", "Zr", "Zr", "Zn", "Zn", "Zn", "Zr", "Zn", "Zn", "Zn", "Zr", "N", "N", "N", "N", "N", "N", "N", "Zr", "Ga", "Ga", "Ga", "Ga", "Ga", "Ga", "N", "N", "N", "N", "N", "N", "N", "Al", "Al", "Al", "Al", "Al", "Al", "Al", "N", "N", "N", "N", "N", "N", "N", "Ga", "Ga", "Ga", "Ga", "Ga", "Ga", "Ga", "N", "N", "N", "N", "N", "N", "N", "Al", "Al", "Al", "Al", "Al", "Al", "Al", "N", "N", "N", "N", "N", "N", "N", "Ga", "Ga", "Ga", "Ga", "Ga", "Ga", "Ga", "N", "N", "N", "N", "N", "N", "N", "Al", "Al", "Al", "Al", "Al", "Al", "Al", "N", "N", "N", "N", "N", "N", "N", "Ga", "Ga", "Ga", "Ga", "Ga", "Ga", "Ga", "Al", "Al", "N", "N", "N", "N", "N", "N", "N", "Al", "Al", "Al", "Al", "Al", "Ga", "N", "N", "N", "N", "Ga", "N", "Ga", "N", "Ga", "Ga", "Ga", "Ga", "N", "Zr", "N", "N", "N", "Ga", "N", "N", "Zr", "Zr", "Zr", "Zr", "Zn", "Zn", "N", "Zr", "Zn", "Zn", "Zn", "Zn", "Zn", "Zr", "Zr", "Zr", "Zn", "Zn", "Zn", "Zr", "Zr", "Zr", "Zn", "Zn", "Zn", "Zr", "Zr", "Zr", "Zn", "Zn", "Zn"], "cartesian_positions_angstrom": [[-3.07, -0.447, -14.984], [-1.634, 3.853, -14.901], [-6.379, 2.887, -14.672], [-4.203, 5.066, -13.86], [-5.657, 0.062, -13.793], [-1.016, 1.146, -13.729], [-4.138, 2.323, -12.736], [-4.851, -3.684, -12.505], [-2.93, -0.3, -12.399], [-1.392, 3.27, -12.327], [-1.744, 6.53, -12.203], [-4.743, -2.907, -10.645], [-6.522, 0.142, -10.658], [-4.636, 2.683, -10.622], [-3.103, 5.52, -10.539], [-1.608, 8.072, -10.538], [-3.085, 0.034, -10.42], [-1.524, 2.788, -10.414], [-4.853, -0.922, -10.148], [-4.651, 4.531, -10.005], [-6.324, -3.737, -9.906], [-6.252, 1.894, -9.877], [-3.078, 1.853, -9.823], [-1.635, 4.581, -9.766], [-1.578, -0.919, -9.731], [-4.705, 4.541, -7.964], [-4.748, -0.915, -7.96], [-6.289, -3.659, -7.913], [-6.272, 1.825, -7.903], [-3.143, 1.821, -7.874], [-1.576, 4.549, -7.828], [-1.579, -0.908, -7.811], [-4.715, -2.743, -7.363], [-4.71, 2.744, -7.325], [-1.557, 2.714, -7.31], [-3.172, -0.0, -7.319], [-7.851, 2.722, -7.298], [-6.291, 0.011, -7.306], [-3.163, 5.438, -7.29], [-4.716, -2.724, -5.454], [-6.286, 0.003, -5.42], [-3.158, 0.0, -5.426], [-4.717, 2.731, -5.43], [0.006, -0.004, -5.412], [-1.566, 2.718, -5.419], [-3.153, 5.443, -5.406], [-6.283, -3.632, -4.759], [-1.572, 4.538, -4.759], [-4.72, -0.915, -4.759], [-6.283, 1.817, -4.753], [-1.578, -0.906, -4.76], [-3.146, 1.817, -4.76], [-4.726, 4.541, -4.754], [-6.291, -3.632, -2.798], [-1.573, 4.54, -2.798], [-4.718, -0.908, -2.798], [-6.291, 1.816, -2.798], [-1.573, -0.908, -2.798], [-3.145, 1.816, -2.798], [-4.718, 4.54, -2.798], [-4.718, -2.724, -2.226], [-6.291, 0.0, -2.226], [-3.145, 0.0, -2.226], [-4.718, 2.724, -2.226], [0.0, 0.0, -2.226], [-1.573, 2.724, -2.226], [-3.145, 5.448, -2.226], [-4.718, -2.724, -0.334], [-6.291, 0.0, -0.334], [-3.145, 0.0, -0.334], [-4.718, 2.724, -0.334], [0.0, 0.0, -0.334], [-1.573, 2.724, -0.334], [-3.145, 5.448, -0.334], [-6.291, -3.632, 0.334], [-1.573, 4.54, 0.334], [-4.718, -0.908, 0.334], [-6.291, 1.816, 0.334], [-1.573, -0.908, 0.334], [-3.145, 1.816, 0.334], [-4.718, 4.54, 0.334], [-6.291, -3.632, 2.3], [-1.573, 4.54, 2.3], [-4.718, -0.908, 2.3], [-6.291, 1.816, 2.3], [-1.573, -0.908, 2.3], [-3.145, 1.816, 2.3], [-4.718, 4.54, 2.3], [-4.718, -2.724, 2.872], [-6.291, 0.0, 2.872], [-3.145, 0.0, 2.872], [-4.718, 2.724, 2.872], [0.0, 0.0, 2.872], [-1.573, 2.724, 2.872], [-3.145, 5.448, 2.872], [-4.721, -2.72, 4.768], [-6.293, 0.007, 4.764], [-3.152, 0.003, 4.766], [-4.724, 2.732, 4.759], [0.006, 0.008, 4.761], [-1.566, 2.722, 4.762], [-3.153, 5.443, 4.763], [-6.287, -3.63, 5.447], [-1.574, 4.539, 5.42], [-4.728, -0.908, 5.436], [-6.29, 1.823, 5.436], [-1.565, -0.905, 5.407], [-3.15, 1.83, 5.417], [-4.729, 4.54, 5.442], [-3.123, 0.016, 7.896], [-4.717, -2.708, 8.019], [-1.579, 4.539, 7.373], [-6.29, 1.826, 7.398], [-3.152, 1.839, 7.366], [-6.283, -3.627, 7.42], [-4.733, -0.899, 7.409], [-4.739, 4.537, 7.412], [-1.558, -0.906, 7.35], [-3.153, 5.457, 7.932], [-6.325, 0.018, 7.966], [-4.72, 2.715, 8.005], [-1.58, 2.727, 7.961], [-7.868, 2.718, 7.989], [-4.7, -0.672, 10.41], [-3.16, 5.442, 9.79], [-4.708, 2.674, 9.936], [-1.571, 2.718, 9.85], [-6.389, 0.05, 9.868], [-4.671, 4.515, 10.534], [-7.876, 2.711, 9.886], [-1.609, -0.958, 10.607], [-4.71, -2.681, 9.963], [-1.652, 4.516, 10.512], [-6.321, -3.662, 10.513], [-3.083, 1.758, 10.57], [-6.336, 1.844, 10.64], [-3.075, 0.036, 9.736], [-4.61, -2.118, 12.531], [-2.14, 4.292, 12.412], [-6.114, -3.565, 12.443], [-2.856, 1.362, 12.49], [-4.019, 4.324, 13.057], [-6.37, 1.802, 12.63], [-5.845, -0.832, 13.645], [-1.506, 2.597, 13.563], [-7.672, 0.395, 13.555], [-4.612, 1.003, 13.483], [-6.79, 3.457, 13.993], [-1.927, -0.461, 13.024], [-4.461, 6.01, 14.89], [-6.509, -3.365, 15.255], [-5.597, -1.417, 15.576], [-4.0, 3.0, 15.493], [-2.455, 7.436, 15.68], [-3.509, 0.477, 16.194], [-2.121, 4.839, 16.239], [-6.06, 4.245, 16.678], [-6.088, 1.418, 17.06], [-4.316, 6.254, 17.64], [-1.325, 2.037, 16.971], [-3.871, 3.298, 18.11], [-2.126, 7.866, 18.325], [-5.566, -1.411, 18.341], [-1.756, 5.032, 19.173], [-6.47, 4.212, 19.403], [-3.515, 0.598, 19.292], [-6.133, 1.482, 20.022], [-4.324, 5.95, 20.334], [-1.285, 2.37, 19.908], [-3.92, 3.178, 21.071], [-2.487, 7.896, 21.07], [-5.384, -1.237, 21.105], [-1.973, 5.174, 21.988], [-6.582, 4.1, 22.292], [-3.349, 0.601, 22.46]]}}, {"contact_face": "(111)", "contact_strains_percent": [2.2, 2.2], "area_angstrom2": 60.0, "formula": "Al28Ga28N63Zn19Zr23", "electron_barrier_eV": 0.81, "hole_barrier_eV": 3.37, "interface_energy_J_per_m2": 0.16, "rough_electron_barrier_at_the_opposite_face_eV": 1.48, "k_mesh": [4, 4, 1], "largest_force_eV_per_angstrom": 0.116, "relaxation_settled": true, "thickest_mixed_layer_angstrom": 1.9, "contact_atoms": 42, "contact_atoms_over_3.6_angstrom_from_the_semiconductors": 19, "structure_from_the_learned_potential": {"lattice_angstrom": [[-1.573, 8.172, 0.0], [-6.291, -5.448, 0.0], [0.034, 0.935, 34.85]], "species": ["Zr", "Zr", "Zr", "Zn", "Zn", "Zn", "N", "Zr", "Zr", "Zr", "Zn", "Zn", "Zr", "N", "N", "N", "N", "N", "N", "N", "Ga", "Ga", "Ga", "Ga", "Ga", "Ga", "Ga", "N", "N", "N", "N", "N", "N", "N", "Al", "Al", "Al", "Al", "Al", "Al", "Al", "N", "N", "N", "N", "N", "N", "N", "Ga", "Ga", "Ga", "Ga", "Ga", "Ga", "Ga", "N", "N", "N", "N", "N", "N", "N", "Al", "Al", "Al", "Al", "Al", "Al", "Al", "N", "N", "N", "N", "N", "N", "N", "Ga", "Ga", "Ga", "Ga", "Ga", "Ga", "Ga", "N", "N", "N", "N", "N", "N", "N", "Al", "Al", "Al", "Al", "Al", "Al", "Al", "N", "N", "N", "N", "N", "N", "N", "Ga", "Ga", "Ga", "Ga", "Ga", "Ga", "Ga", "Al", "Al", "Al", "N", "N", "N", "N", "N", "N", "N", "Al", "Al", "Al", "Al", "Zr", "N", "N", "N", "N", "Zr", "N", "Zr", "N", "Zr", "Zr", "Zr", "Zn", "Zr", "Zn", "Zn", "Zn", "Zn", "Zr", "Zr", "Zr", "Zn", "Zn", "Zn", "Zr", "Zr", "Zr", "Zn", "Zn", "Zn", "Zr", "Zr", "Zr", "Zn", "Zn", "Zn"], "cartesian_positions_angstrom": [[-2.484, 1.942, -15.313], [-3.895, -2.546, -14.879], [-0.615, 6.773, -15.199], [-2.484, 4.936, -14.322], [-5.195, -0.25, -13.776], [-5.939, -4.488, -13.886], [-2.769, 1.953, -13.173], [-4.704, 2.702, -12.892], [-1.142, 3.149, -12.625], [-2.602, -0.068, -12.745], [-4.61, -2.69, -12.387], [-3.69, 5.299, -12.416], [-1.253, 6.528, -12.009], [-1.53, 2.733, -10.558], [-3.129, -0.002, -10.638], [-4.72, 2.725, -10.663], [-6.371, 0.028, -10.564], [-4.744, -2.723, -10.437], [-7.862, 2.632, -10.535], [-3.109, 5.472, -10.466], [-3.134, 1.823, -9.95], [-4.745, -0.876, -9.936], [-6.285, -3.698, -9.873], [-4.719, 4.534, -9.868], [-1.582, 4.504, -9.764], [-1.615, -0.898, -9.775], [-6.204, 1.859, -9.756], [-3.147, 1.819, -7.97], [-4.723, -0.89, -7.954], [-6.298, -3.653, -7.919], [-4.712, 4.531, -7.918], [-1.571, 4.534, -7.863], [-1.584, -0.902, -7.868], [-6.273, 1.822, -7.865], [-4.723, -2.718, -7.351], [-3.167, 0.013, -7.322], [-1.574, 2.702, -7.316], [-3.156, 5.444, -7.293], [-6.278, -0.01, -7.296], [-0.003, 0.005, -7.289], [-4.691, 2.732, -7.298], [-4.72, -2.72, -5.458], [-6.291, -0.002, -5.427], [-3.153, 0.006, -5.443], [-4.712, 2.726, -5.43], [0.002, -0.0, -5.422], [-1.576, 2.717, -5.439], [-3.15, 5.45, -5.424], [-6.287, -3.627, -4.757], [-1.575, 4.536, -4.754], [-4.717, -0.911, -4.755], [-6.287, 1.815, -4.75], [-1.578, -0.903, -4.754], [-3.144, 1.815, -4.748], [-4.725, 4.545, -4.754], [-6.291, -3.632, -2.798], [-1.573, 4.54, -2.798], [-4.718, -0.908, -2.798], [-6.291, 1.816, -2.798], [-1.573, -0.908, -2.798], [-3.145, 1.816, -2.798], [-4.718, 4.54, -2.798], [-4.718, -2.724, -2.226], [-6.291, 0.0, -2.226], [-3.145, 0.0, -2.226], [-4.718, 2.724, -2.226], [0.0, 0.0, -2.226], [-1.573, 2.724, -2.226], [-3.145, 5.448, -2.226], [-4.718, -2.724, -0.334], [-6.291, 0.0, -0.334], [-3.145, 0.0, -0.334], [-4.718, 2.724, -0.334], [0.0, 0.0, -0.334], [-1.573, 2.724, -0.334], [-3.145, 5.448, -0.334], [-6.291, -3.632, 0.334], [-1.573, 4.54, 0.334], [-4.718, -0.908, 0.334], [-6.291, 1.816, 0.334], [-1.573, -0.908, 0.334], [-3.145, 1.816, 0.334], [-4.718, 4.54, 0.334], [-6.291, -3.632, 2.3], [-1.573, 4.54, 2.3], [-4.718, -0.908, 2.3], [-6.291, 1.816, 2.3], [-1.573, -0.908, 2.3], [-3.145, 1.816, 2.3], [-4.718, 4.54, 2.3], [-4.718, -2.724, 2.872], [-6.291, 0.0, 2.872], [-3.145, 0.0, 2.872], [-4.718, 2.724, 2.872], [0.0, 0.0, 2.872], [-1.573, 2.724, 2.872], [-3.145, 5.448, 2.872], [-4.696, -2.72, 4.791], [-6.233, 0.014, 4.782], [-3.175, -0.031, 4.765], [-4.751, 2.754, 4.768], [0.004, -0.038, 4.778], [-1.575, 2.736, 4.953], [-3.174, 5.457, 4.766], [-6.204, -3.693, 5.352], [-1.556, 4.69, 5.344], [-4.711, -0.935, 5.511], [-6.274, 1.813, 5.453], [-1.602, -0.902, 5.411], [-3.259, 1.758, 5.339], [-4.713, 4.542, 5.475], [-1.609, 2.779, 7.061], [-7.881, 2.62, 7.91], [-4.75, -2.778, 8.095], [-6.335, -3.652, 7.4], [-1.596, -0.934, 7.349], [-4.672, -0.947, 7.524], [-1.542, 4.593, 7.362], [-3.163, 1.825, 7.326], [-6.242, 1.797, 7.45], [-4.734, 4.53, 7.47], [-3.091, 0.047, 8.037], [-3.137, 5.45, 7.977], [-4.659, 2.72, 8.046], [-6.236, -0.024, 8.072], [-0.926, 1.848, 9.691], [-2.676, 0.499, 9.808], [-3.108, 5.455, 9.824], [-4.628, 2.722, 9.935], [-6.179, 0.086, 9.936], [-4.79, 4.658, 10.804], [-5.118, -3.185, 9.993], [-6.558, 2.122, 10.49], [-1.774, 2.626, 11.617], [-1.483, 4.672, 10.949], [-3.554, 1.594, 11.434], [-1.622, -0.869, 10.944], [-4.817, -1.09, 11.18], [-6.063, -3.523, 12.308], [-3.174, 5.468, 13.021], [-5.108, 3.479, 13.305], [-6.206, -0.581, 13.301], [-1.964, 0.237, 13.548], [-2.167, 3.101, 13.938], [-3.883, -1.701, 14.009], [-7.313, 1.797, 13.857], [-5.99, -3.567, 15.115], [-2.923, 5.686, 15.359], [-4.397, 1.174, 14.711], [-4.965, 3.728, 16.084], [-6.41, -0.667, 16.097], [-1.888, 0.302, 16.265], [-2.32, 3.02, 16.763], [-3.815, -1.693, 16.982], [-7.093, 2.069, 16.794], [-6.008, -3.3, 17.944], [-2.752, 5.684, 17.927], [-4.455, 1.044, 17.958], [-4.912, 4.016, 18.871], [-6.541, -0.666, 19.153], [-1.748, 0.165, 19.12]]}, "structure_relaxed_in_r2scan": {"lattice_angstrom": [[-1.573, 8.172, 0.0], [-6.291, -5.448, 0.0], [-0.095, 0.934, 34.875]], "species": ["Zr", "Zr", "Zr", "Zn", "Zn", "Zn", "N", "Zr", "Zr", "Zr", "Zn", "Zn", "Zr", "N", "N", "N", "N", "N", "N", "N", "Ga", "Ga", "Ga", "Ga", "Ga", "Ga", "Ga", "N", "N", "N", "N", "N", "N", "N", "Al", "Al", "Al", "Al", "Al", "Al", "Al", "N", "N", "N", "N", "N", "N", "N", "Ga", "Ga", "Ga", "Ga", "Ga", "Ga", "Ga", "N", "N", "N", "N", "N", "N", "N", "Al", "Al", "Al", "Al", "Al", "Al", "Al", "N", "N", "N", "N", "N", "N", "N", "Ga", "Ga", "Ga", "Ga", "Ga", "Ga", "Ga", "N", "N", "N", "N", "N", "N", "N", "Al", "Al", "Al", "Al", "Al", "Al", "Al", "N", "N", "N", "N", "N", "N", "N", "Ga", "Ga", "Ga", "Ga", "Ga", "Ga", "Ga", "Al", "Al", "Al", "N", "N", "N", "N", "N", "N", "N", "Al", "Al", "Al", "Al", "Zr", "N", "N", "N", "N", "Zr", "N", "Zr", "N", "Zr", "Zr", "Zr", "Zn", "Zr", "Zn", "Zn", "Zn", "Zn", "Zr", "Zr", "Zr", "Zn", "Zn", "Zn", "Zr", "Zr", "Zr", "Zn", "Zn", "Zn", "Zr", "Zr", "Zr", "Zn", "Zn", "Zn"], "cartesian_positions_angstrom": [[-2.323, 1.926, -15.315], [-3.624, -2.564, -14.87], [-0.204, 6.825, -15.228], [-2.226, 5.052, -14.316], [-5.117, -0.376, -13.689], [-5.818, -4.424, -13.939], [-2.64, 1.93, -13.196], [-4.585, 2.727, -12.913], [-1.08, 3.194, -12.605], [-2.571, -0.056, -12.675], [-4.51, -2.715, -12.395], [-3.516, 5.335, -12.37], [-1.148, 6.778, -12.187], [-1.523, 2.751, -10.542], [-3.109, 0.008, -10.581], [-4.715, 2.723, -10.654], [-6.372, 0.055, -10.569], [-4.735, -2.713, -10.429], [-7.828, 2.644, -10.464], [-3.15, 5.439, -10.386], [-3.127, 1.843, -9.94], [-4.753, -0.861, -9.961], [-6.275, -3.687, -9.882], [-4.737, 4.522, -9.852], [-1.569, 4.548, -9.792], [-1.582, -0.917, -9.793], [-6.204, 1.835, -9.753], [-3.146, 1.826, -7.94], [-4.723, -0.888, -7.936], [-6.299, -3.646, -7.898], [-4.723, 4.524, -7.876], [-1.567, 4.537, -7.847], [-1.581, -0.903, -7.848], [-6.269, 1.817, -7.838], [-4.726, -2.714, -7.355], [-3.162, 0.012, -7.334], [-1.571, 2.711, -7.324], [-3.154, 5.444, -7.309], [-6.278, -0.012, -7.302], [-0.002, 0.005, -7.303], [-4.696, 2.728, -7.292], [-4.72, -2.719, -5.442], [-6.289, -0.002, -5.413], [-3.15, 0.005, -5.432], [-4.71, 2.724, -5.407], [0.004, -0.0, -5.412], [-1.575, 2.717, -5.424], [-3.149, 5.448, -5.415], [-6.287, -3.629, -4.765], [-1.575, 4.536, -4.764], [-4.716, -0.91, -4.762], [-6.288, 1.814, -4.758], [-1.576, -0.905, -4.766], [-3.142, 1.813, -4.754], [-4.724, 4.545, -4.763], [-6.291, -3.632, -2.798], [-1.573, 4.54, -2.798], [-4.718, -0.908, -2.798], [-6.291, 1.816, -2.798], [-1.573, -0.908, -2.798], [-3.145, 1.816, -2.798], [-4.718, 4.54, -2.798], [-4.718, -2.724, -2.226], [-6.291, 0.0, -2.226], [-3.145, 0.0, -2.226], [-4.718, 2.724, -2.226], [0.0, 0.0, -2.226], [-1.573, 2.724, -2.226], [-3.145, 5.448, -2.226], [-4.718, -2.724, -0.334], [-6.291, 0.0, -0.334], [-3.145, 0.0, -0.334], [-4.718, 2.724, -0.334], [0.0, 0.0, -0.334], [-1.573, 2.724, -0.334], [-3.145, 5.448, -0.334], [-6.291, -3.632, 0.334], [-1.573, 4.54, 0.334], [-4.718, -0.908, 0.334], [-6.291, 1.816, 0.334], [-1.573, -0.908, 0.334], [-3.145, 1.816, 0.334], [-4.718, 4.54, 0.334], [-6.291, -3.632, 2.3], [-1.573, 4.54, 2.3], [-4.718, -0.908, 2.3], [-6.291, 1.816, 2.3], [-1.573, -0.908, 2.3], [-3.145, 1.816, 2.3], [-4.718, 4.54, 2.3], [-4.718, -2.724, 2.872], [-6.291, 0.0, 2.872], [-3.145, 0.0, 2.872], [-4.718, 2.724, 2.872], [0.0, 0.0, 2.872], [-1.573, 2.724, 2.872], [-3.145, 5.448, 2.872], [-4.725, -2.724, 4.798], [-6.254, -0.007, 4.76], [-3.157, -0.002, 4.761], [-4.728, 2.743, 4.756], [0.008, -0.006, 4.782], [-1.565, 2.725, 4.764], [-3.169, 5.443, 4.758], [-6.295, -3.638, 5.449], [-1.562, 4.571, 5.372], [-4.698, -0.918, 5.493], [-6.266, 1.8, 5.42], [-1.588, -0.911, 5.4], [-3.163, 1.822, 5.394], [-4.734, 4.535, 5.47], [-1.664, 2.872, 7.843], [-7.836, 2.605, 7.873], [-4.737, -2.749, 8.112], [-6.336, -3.655, 7.471], [-1.587, -0.918, 7.341], [-4.649, -0.932, 7.499], [-1.549, 4.629, 7.296], [-3.16, 1.859, 7.321], [-6.232, 1.775, 7.389], [-4.739, 4.526, 7.468], [-3.064, 0.09, 8.022], [-3.134, 5.461, 7.93], [-4.688, 2.694, 8.031], [-6.24, -0.039, 8.024], [-0.681, 1.616, 9.937], [-2.565, 0.498, 9.792], [-3.043, 5.399, 9.779], [-4.686, 2.598, 9.922], [-6.202, -0.06, 9.898], [-4.696, 4.527, 10.791], [-4.979, -3.034, 10.062], [-6.485, 1.852, 10.596], [-1.537, 2.346, 11.838], [-1.473, 4.362, 10.814], [-3.452, 1.524, 11.454], [-1.677, -1.04, 10.894], [-4.744, -1.167, 11.147], [-5.777, -3.526, 12.498], [-2.854, 5.434, 12.961], [-4.899, 3.376, 13.286], [-6.084, -0.584, 13.196], [-1.772, 0.186, 13.511], [-2.065, 3.041, 13.935], [-3.658, -1.712, 13.899], [-7.124, 1.79, 13.959], [-5.813, -3.515, 15.228], [-2.824, 5.668, 15.345], [-4.24, 1.112, 14.715], [-4.818, 3.675, 16.063], [-6.262, -0.731, 16.056], [-1.713, 0.354, 16.248], [-2.19, 3.049, 16.82], [-3.62, -1.734, 16.957], [-6.935, 2.046, 16.842], [-5.864, -3.262, 18.008], [-2.568, 5.705, 17.944], [-4.315, 0.941, 17.977], [-4.737, 4.08, 18.787], [-6.45, -0.706, 19.238], [-1.548, 0.15, 19.236]]}}], "notes_on_the_results": {"notes": ["in cells 1 and 2 one or more of the contact's atoms have at least four N neighbours, as in their nitride, which the mixed layer's thickness can miss; the barrier is that of this reacted interface", "in cells 1 and 2 the two interfaces together hold much more N than the semiconductor's formula gives, as the search could add and remove atoms; a real contact with less N to draw on could have another barrier", "in all of its cells the two crystals have mixed, so the interface isn't abrupt: the barrier there is that of the mixed layer found, and not of the contact's own crystal and face, and the interface energy includes the heat of that reaction, as far as this thin cell and short search let it go", "the search could add or remove atoms at the chemical potentials given, as if from a reservoir, and the interface energy includes what that gained; had the two crystals been their only source, with pure elements left over or the alloy's proportions shifted, the same cells would give 0.73 J/m², or less if those elements reacted in turn"]}, "run_times": ["structure search with the learned potential PET-MAD, 2 runs (161 to 175 atoms): 605 to 673 s each on 16 vCPUs (AMD EPYC).", "r²SCAN relaxation in our DFT code, 2 runs (161 to 175 atoms): 218 to 747 s each on 16 vCPUs (Intel Xeon).", "r²SCAN single point in our DFT code (175 atoms): 1,283 s on 16 vCPUs (Intel Xeon).", "r²SCAN single point in our DFT code (161 atoms): 161 s on 16 vCPUs (Intel Xeon)."]}